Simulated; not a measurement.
{"formula": "K3Np3SnS8", "space_group": "R-3m", "property": "Mössbauer parameters", "of": {"nucleus": "237Np"}, "method": {"name": "r²SCAN+rVV10", "program": "dft", "known_error": "In our tests its isomer shifts missed 6 measured ones by 6 mm/s on average, of a range of 92."}, "notes": ["The parameters are for atoms at rest. They are calculated with harder PAW data than usual. Velocities are for the γ ray of 59.54 keV. The coupling is eQVzz, for the ground level's tabulated quadrupole moment Q of +3886 mb (Stone, IAEA, INDC(NDS)-0833, 2021).", "The isomer shift is against NpAl₂, from the density at the nucleus by a straight line that is fitted to the measured shifts of 6 sites. So few sites, of which only one is in a metal, make the known error itself unsure. The one of Np(VI) was missed by 16 mm/s when it was left out of the fit. We haven't compared this nucleus's calculated couplings with measured ones.", "Spin–orbit coupling is left out, which can move the gradients at and beside Np and Sn. In our tests it moved some heavy elements' by next to nothing, and Bi's in Bi₂Se₃ by over half.", "The gradients are those of the magnetic state, whose order, uneven filling of the orbitals or slight distortion can give a site a gradient or an asymmetry that the structure's symmetry forbids.", "The remaining notes are on the crystal's structure and ground state.", "A partly filled 5f shell has several states in r²SCAN, and a calculation can end in one that is up to 0.1 eV per atom above the lowest, with another gap and another ranking of the magnetic orders.", "The ground state's moments on neptunium are the spins alone, without the orbital moments that spin–orbit coupling brings. The real moments on neptunium, and their order, may be quite different, or they may vanish.", "r²SCAN+rVV10 can give a metal moments that are too large, or that the real one lacks, and can choose the wrong order."], "caution": "The crystal's structure or ground state is in some doubt; see the notes after the results.", "structure": {"cell": {"a": 8.13, "c": 21.927}, "sites": [["K", "9d", 0.5, 0, 0.5], ["Np", "9e", 0.5, 0, 0], ["Sn", "3a", 0, 0, 0], ["S", "6c", 0, 0, 0.2647], ["S", "18h", 0.173, 0.827, 0.6012]], "relaxed_in": "r²SCAN+rVV10", "starting_structure": "a calculated one from the Alexandria database"}, "values": {"sites": {"Np": {"isomer_shift_mm_per_s": 14, "quadrupole_coupling_mm_per_s": null}}}, "ground_state": {"method": "r²SCAN+rVV10", "program": "dft", "energy_above_hull_meV_per_atom": 38, "magnetic_order": "ferromagnetic", "kind_of_order_is_decided_in_this_method": false}, "notes_on_the_results": {"notes": ["At Np the calculation gives a quadrupole coupling eQVzz of +42.13 mm/s, from Vzz = +21.5 at 56° to its shortest bond (to S) and η = 0.55, with Vzz in 10²¹ V/m².", "No quadrupole coupling is given as a value, since the f shell may be partly filled, and this calculation can't be relied on for which of its orbitals are filled.", "No hyperfine field is given, since at Np it usually comes mostly from the 5f electrons' orbital moment, which needs spin–orbit coupling.", "The remaining notes are on the crystal's structure and ground state.", "The magnetic order is undecided, since the lowest states are too close to rank with confidence.", "The ground state's Fermi level lies about 0.7 eV below a gap of about 0.5 eV, with 2 holes between them for every 15 atoms. r²SCAN puts the filled 5f levels of neptunium too high and the empty ones too low, which can close a gap, and then makes its magnetic order unreliable.", "Spin–orbit coupling takes the ground state's density of states at the Fermi level from 0.32 to 0.42 per eV per atom."]}, "run_times": {"this_property": ["r²SCAN+rVV10 single point with electric field gradients, 2 runs (15 atoms, spin-polarised, 800 eV cutoff): 13 min (6×6×6 k-mesh) and 14 min (448 k-points) on 32 vCPUs (Intel Xeon)."]}}